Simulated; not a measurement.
{"formula": "CoPdPt14", "space_group": "Amm2", "property": "orbital make-up of the electronic states", "method": {"name": "r²SCAN, with Löwdin's projections of the states", "program": "our DFT code", "known_error": "In our tests on 61 crystals, our DFT code and VASP agreed within 0.05 eV on a centre and 1 point on a share nine times in ten, but another choice of orbitals often changes a share by 10 to 60% of itself, and typically moves a centre by 0.1 eV, or by 0.3 for an early metal's d and 0.7 for a metal's p."}, "notes": ["Our DFT code projects the states on free atoms' orbitals, made orthogonal by Löwdin's method, and our own script averages over energy, so counts and shares are approximate.", "A shell's centre is the mean energy of the middle 80% of its filled states, over all its element's atoms, and its marks are the means around their 10% and 90% points. Its count includes its share of the bonds, so a formally empty shell has one too.", "Energies are from the Fermi level, and states are counted down to −12 eV. A shell may have gaps between its marks, so its centre is a mean and needn't be a level. Weight in a distant band can pull a mark far out, and the centre too.", "Densities of states are of both spins, and are converged to about 5%, except beside narrow peaks and in dips. Those at the Fermi level are averaged over about 0.1 eV, so beside a steep edge they take in its tail.", "The rest of the states lies in shells that aren't named, such as most elements' outer s, or in no orbital, as between the atoms. Most metals' empty p shells aren't projected on, so their neighbours' counts and shares take in part of that weight.", "These states are calculated without spin–orbit coupling, which would split Pt 5d.", "The remaining notes are on the crystal's structure and ground state.", "r²SCAN puts the magnetic metals Cr, Fe and Co too low in energy beside many of their compounds, so one that has been made can seem unstable, most of all where that element is among its competing phases.", "r²SCAN can give a metal moments that are too large, or that the real one lacks, and can choose the wrong order."], "values": {"filled_shells": {"Co 3d": {"electrons_per_atom": 7.5, "centre_eV": -2.94, "lower_mark_eV": -5.1, "upper_mark_eV": -0.7}, "Pd 4d": {"electrons_per_atom": 9.3, "centre_eV": -2.92, "lower_mark_eV": -5.5, "upper_mark_eV": -0.6}, "Pt 5d": {"electrons_per_atom": 8.9, "centre_eV": -3.41, "lower_mark_eV": -6.1, "upper_mark_eV": -0.6}}, "states_at_the_fermi_level_per_eV_per_atom": 1.52, "mean_states_per_eV_per_atom_in_ranges_from_the_fermi_level": {"−1.5 to 0 eV": 1.33, "−0.3 to 0 eV": 1.57, "0 to 0.3 eV": 1.31, "0 to 1.5 eV": 0.62}, "shares_at_the_fermi_level_percent": {"Pt 5d": 87, "Pd 4d": 6, "Co 3d": 3, "the rest": 5}, "states_at_the_fermi_level_per_eV_per_atom_of_its_element": {"Co 3d": 0.64, "Pd 4d": 1.45, "Pt 5d": 1.5}}, "structure": {"cell": {"a": 9.215, "b": 5.501, "c": 9.549}, "sites": [["Co", "2a", 0, 0, 0], ["Pd", "2a", 0, 0, 0.4944], ["Pt", "2b", 0.5, 0, 0.1666], ["Pt", "2b", 0.5, 0, 0.6686], ["Pt", "4c", 0.2439, 0, 0.8315], ["Pt", "4c", 0.2491, 0, 0.3306], ["Pt", "4d", 0, 0.2492, 0.2455], ["Pt", "4e", 0.5, 0.25, 0.9178], ["Pt", "8f", 0.2441, 0.2481, 0.0798]], "relaxed_in": "r²SCAN", "starting_structure": "a calculated one from the Alexandria database"}, "ground_state": {"method": "r²SCAN", "program": "our DFT code", "energy_above_hull_meV_per_atom": 48, "magnetic_order": "antiferromagnetic"}, "notes_on_the_results": {"notes": ["Within 1.5 eV of the Fermi level the density of states, per eV and atom and averaged over about 0.1 eV, is highest (1.58) at −0.20 eV. Within 1.5 eV of the Fermi level it is lowest (0.31) at the upper end of that range.", "The remaining notes are on the crystal's structure and ground state.", "Against the structure on which the magnetic orders were first compared, the lowest one's relaxation shifts atoms by up to 0.05 Å."]}, "run_times": {"this_property": ["Our DFT code, r²SCAN single point with density of states (32 atoms, 112 k-points, 588-point k-mesh for the density of states, spin-polarised): 34 min on 16 vCPUs (Intel Xeon)."]}}